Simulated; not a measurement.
{"formula": "BaZnO2", "space_group": "Pna2_1", "property": "piezoelectric response", "method": {"name": "r²SCAN, from the Berry phases and stresses of strained cells, the Born charges and the vibrations at Γ, at 0 K", "program": "dft", "known_error": "In our tests of r²SCAN on three crystals like wurtzite, d₃₃ was 2 to 20% from the measured one, and a soft crystal's coefficients, or those whose electrons' and atoms' parts largely cancel, can be much further off."}, "notes": ["The remaining notes are on the crystal's structure and ground state.", "The gap in r²SCAN is typically 20 to 30% too narrow, by our tests."], "caution": "Some of these results are doubtful; see the notes after them.", "structure": {"cell": {"a": 6.34, "b": 7.34, "c": 5.863}, "sites": [["Ba", "4a", 0.1419, 0.1114, 0], ["Zn", "4a", 0.0762, 0.633, 0.0057], ["O", "4a", 0.0027, 0.4168, 0.8245], ["O", "4a", 0.1166, 0.1587, 0.4446]], "relaxed_in": "r²SCAN", "starting_structure": "a calculated one from the Alexandria database"}, "values": {"largest_longitudinal_e_C_per_m2": null, "largest_longitudinal_d_pC_per_N": null, "largest_shear_d_pC_per_N": null, "size_of_hydrostatic_d_pC_per_N": null, "largest_longitudinal_g_mV_m_per_N": null, "largest_thickness_coupling_k2_percent": null, "largest_shear_thickness_coupling_k2_percent": null, "largest_clamped_film_e31f_C_per_m2": null, "largest_harvesting_figure_GPa": null, "e_C_per_m2": null, "d_pC_per_N": null}, "ground_state": {"method": "r²SCAN", "program": "dft", "energy_above_hull_meV_per_atom": 79, "magnetic_order": "none"}, "notes_on_the_results": {"notes": ["No reliable coefficients were found. The lowest vibration at Γ has a frequency of 15i cm⁻¹, which is within its error of zero, so the calculation can't tell whether the crystal would distort. That vibration's kinetic energy is 68% Ba, 17% Zn and 15% O.", "The remaining notes are on the crystal's structure and ground state.", "The crystal lies 79 meV per atom above another structure of this formula, a measured one (COD 1540010) in space group P3_121."]}, "run_times": {"this_property": ["r²SCAN DFPT Γ-point phonons, permittivity and Born charges with their ground state (16 atoms, 72 k-points, further k-points of its own for the field's response): 82 s on 16 vCPUs (Intel Xeon)."]}}